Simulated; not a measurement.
{"formula": "K2MnF6", "space_group": "P6_3mc", "property": "lattice thermal conductivity", "of": {"temperature_K": 600}, "method": {"name": "the phonons' Boltzmann equation with three-phonon, four-phonon and isotope scattering but none by spins, and wave-like tunnelling between branches, on forces from r²SCAN+U", "program": "The DFT code, phono3py 4.13 and FourPhonon 1.3, with our own scripts for the force constants", "known_error": "In our tests near 300 K, some in PBEsol, crystals that were too anharmonic for this method or had imaginary modes came out at 0.3 to 4 times the measured value."}, "notes": ["The crystal is taken as perfectly ordered, and any mixing of its elements on one kind of site, as in a solid solution, would usually lower the conductivity, and greatly if their masses differ widely.", "The forces are those of the ferromagnetic state that was calculated, at 0 K. Heat that the spins carry is left out, and so is their scattering of phonons. That scattering would lower the lattice's part, above all where the spins are disordered. In our test at 300 K, MnF₂, MnO and MnTe, and NiO and Fe₂O₃ with a U, came out at 0.7 to 1.4 times their measured conductivities, but Cr₂O₃ at 3.4 times.", "An element's sites are numbered in the order in which the structure lists them.", "Wavevectors q are in the reciprocal axes of the conventional cell.", "The remaining notes are on the crystal's structure and ground state.", "In our tests on five chlorides and bromides, the gap in r²SCAN with a U was up to 1.5 eV too narrow. We have tested no fluoride, whose gap may be several eV too narrow.", "r²SCAN+U can choose the wrong magnetic order, or give one to a crystal that really has none."], "caution": "Some of these results are doubtful; see the notes after them.", "values": {"conductivity_W_per_m_K": null}, "structure": {"cell": {"a": 5.679, "c": 9.236}, "sites": [["K", "2a", 0, 0, 0], ["K", "2b", "1/3", "2/3", 0.2271], ["Mn", "2b", "1/3", "2/3", 0.8443], ["F", "6c", 0.1794, 0.8206, 0.7362], ["F", "6c", 0.4825, 0.5175, 0.9592]], "relaxed_in": "r²SCAN+U (U = 1.7 eV on Mn)", "starting_structure": "a calculated one from the Materials Project"}, "ground_state": {"method": "r²SCAN+U", "program": "dft", "energy_above_hull_meV_per_atom": 0, "magnetic_order": "ferromagnetic", "kind_of_order_is_decided_in_this_method": false}, "notes_on_the_results": {"notes": ["The conductivity isn't settled, since at 600 K the calculated widths of its phonons are on average 26.2% of their frequencies, counting none as over 100%, and we trust this perturbation theory only up to 8%. Without four-phonon scattering, whose calculated rates are unsure once they are so high, the mean width would be 7.6%. The fitted force constants give no imaginary phonon.", "The solution itself came to 0.59 W/(m K), as a mean over directions. That and the figures below may be far off, and count as no values. In our tests, crystals that were too anharmonic mostly came out at 0.4 to 0.9 times their measured conductivities, but CuI at 4 times. The force constants were fitted to the forces in 78 randomly displaced supercells, with Born charges found by perturbation theory with PBEsol+U, on the crystal as relaxed in that, with a U of 3.9 eV on Mn.", "By direction, the solution came to 0.61 W/(m K) in the plane of a and b, and 0.55 along c.", "The heat capacity is 2.75 MJ/(m³ K). In displacements as large as classical thermal motion's, the cubic forces are 27% of the harmonic ones. The strongest bonds set that figure, which says little of a loosely held atom. Over all the modes, most of which carry little heat, the phonons' widths are on average 26.2% of their frequencies, and would be 7.6% without four-phonon scattering. Four-phonon collisions make 32% of the scattering of those that carry the heat.", "Half of the heat is carried by phonons below 39 cm⁻¹, and nine tenths below 112, in a spectrum that reaches 680 and whose widest gap runs from 346 to 503. Half is carried by free paths of over 2.6 nm, in modes that hold 0.62% of the heat capacity. Half is carried by phonons that are faster than 2.1 km/s, and half by those that live longer than 1.2 ps. These medians follow whichever modes still carry the heat, so more scattering can raise them.", "By frequency, in steps of 100 cm⁻¹ from zero, the shares of the heat are 89, 3, 2, 1, 0 and 1%, with 5% above 600. By branch, counted from the lowest at each wavevector, the first 6 carry 22, 26, 29, 5, 5 and 0%, and the other 48 together 14%.", "These are the 8 modes with the largest shares of the heat on this mesh of 405 wavevectors, each with its number of equivalent wavevectors, its frequency, speed and lifetime, and their joint share: branch 3 at q = (1/9, 0, 0), ×6, 30 cm⁻¹, 3.9 km/s, 3.0 ps, 10.1%; branch 3 at q = (1/9, 0, 1/5), ×12, 40 cm⁻¹, 3.6 km/s, 1.4 ps, 7.0%; branch 2 at q = (1/9, 0, 0), ×6, 17 cm⁻¹, 2.2 km/s, 3.9 ps, 4.1%; branch 2 at q = (1/9, 0, 1/5), ×12, 23 cm⁻¹, 2.2 km/s, 2.2 ps, 3.8%; branch 3 at q = (0, 0, 1/5), ×2, 27 cm⁻¹, 3.7 km/s, 3.6 ps, 3.8%; branch 1 at q = (1/9, 0, 1/5), ×12, 23 cm⁻¹, 2.1 km/s, 2.1 ps, 3.5%; branch 1 at q = (1/9, 0, 0), ×6, 16 cm⁻¹, 2.1 km/s, 3.4 ps, 3.2%; branch 1 at q = (1/9, 1/9, 1/5), ×12, 31 cm⁻¹, 2.0 km/s, 1.8 ps, 2.2%. The modes nearest Γ also stand for the longer waves that the mesh misses, so their shares, and those of the lowest frequencies, depend on the mesh. The four-phonon rates are sampled at random, so the lifetime and share of a mode that is scattered mostly that way can be far off.", "It would be 35% higher without four-phonon scattering, the same with one isotope of each element, and the same by relaxation times. Tunnelling between modes gives 67% of it, or 0.39 W/(m K), which is left out of the shares of the heat above. Our own correction for the longest sound waves, which phono3py's mesh samples poorly, gives 5% of the conductivity. In grains of 100 nm, whose walls scatter every phonon, it is 0.58 W/(m K), or 98% as much. That includes 0.39 W/(m K) of tunnelling, which was calculated again with the walls' scattering added to the modes' widths. Of the heat in those grains, tunnelling aside, half is carried below 39 cm⁻¹ and nine tenths below 131, and the lowest three branches carry 75%. With tunnelling, the conductivity within such a grain is 0.60 W/(m K) along a, 0.60 along b and 0.54 along c. Tunnelling isn't calculated again for the mean values without four-phonon scattering and with one isotope of each element, but is held at 0.39 W/(m K).", "By the fitted force constants, the lowest optical mode at Γ is 55 cm⁻¹, moving the atoms mostly perpendicular to c, with 56% of its kinetic energy on F (40% on F2 and 16% on F1), 24% on Mn and 20% on K (11% on K2); and the lowest mode of the waves that double the cell, at A, is 36 cm⁻¹, moving the atoms mostly perpendicular to c, with 49% of its kinetic energy on F (27% on F2 and 22% on F1), 29% on K (15% on K2 and 14% on K1) and 22% on Mn. Under 40 cm⁻¹ the fit can be off by tens of cm⁻¹, and can hide a weak instability. A mode can be low because its atoms are heavy, so these shares needn't show which atom is held most loosely.", "At 600 K its phonons are strongly damped. Heat then also shifts their frequencies, which is left out, and can change the value by a third or more.", "A separate calculation of its harmonic spectrum, by frozen waves, found no imaginary mode at its own wavevectors.", "The remaining notes are on the crystal's structure and ground state.", "The magnetic order is undecided, since the lowest states are too close to rank with confidence.", "The gap depends on the order: in r²SCAN+U and on the same k-points, another state, with opposed spins and no net moment, has a gap that is 0.07 eV wider."]}, "run_times": {"this_property": ["Drawing of randomly displaced supercells: 2 s on 4 vCPUs (Intel Xeon).", "r²SCAN+U single point, 82 runs (spin-polarised): from 13 s (90 atoms, 3 k-points) to 1.9 min (90 atoms, 6 k-points) on 16 vCPUs, summing to 37 min.", "PBEsol+U single point, 2 runs (18 atoms, spin-polarised): 11 s (48 k-points) and 28 s (196 k-points) on 4 vCPUs (AMD EPYC).", "PBEsol+U relaxation (18 atoms, 48 k-points, spin-polarised, 5 steps): 19 s on 4 vCPUs (AMD EPYC).", "PBEsol+U single point with band energies (18 atoms, 196 k-points, bands at 50 k-points, spin-polarised): 22 s on 16 vCPUs (AMD EPYC).", "PBEsol+U single point with band energies (18 atoms, 196 k-points, bands at 9 k-points, spin-polarised): 33 s on 4 vCPUs (AMD EPYC).", "PBEsol+U DFPT permittivity and Born charges with their ground state (18 atoms, 48 k-points, further k-points of its own for the field's response, spin-polarised): 32 s on 16 vCPUs (AMD EPYC).", "phono3py and FourPhonon, phonon Boltzmann transport with three-phonon scattering and randomly sampled four-phonon processes, after a fit of force constants to given forces (18 atoms, 405 three-phonon q-points): 2.9 min on 16 vCPUs (Intel Xeon).", "Together these used 11 vCPU-hours."]}}